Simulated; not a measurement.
{"formula": "CsRbInCl3", "space_group": "C2/m", "property": "band gap", "method": {"name": "HSE06, without phonons or spin–orbit coupling, but for the values that name the coupling", "program": "dft", "known_error": "In our tests on 31 oxides and halides of Zn, Cd, Ga, In, Ge, Sn or Sb, HSE06's gap was nearly always narrower than the measured one, by 0.55 eV on average."}, "notes": ["Coordinates of k are in the reciprocal axes of the conventional cell."], "values": {"band_gap_eV": 2.06, "gap_type": "indirect", "valence_top_at": "zone-boundary point k = (0.5, 0.5, 0)", "conduction_bottom_at": "zone-boundary point k = (1, 0, 0)", "least_direct_gap_eV": 2.55, "least_direct_gap_at": "zone-boundary point k = (0.5, 0.5, 0)", "band_gap_with_spin_orbit_eV": 2.04}, "structure": {"cell": {"a": 19.376, "b": 4.831, "c": 9.745, "beta": 108.19}, "sites": [["Cs", "4i", 0.1575, 0, 0.07], ["Rb", "4i", 0.1546, 0, 0.5491], ["In", "4i", 0.4933, 0, 0.6701], ["Cl", "4i", 0.0073, 0, 0.188], ["Cl", "4i", 0.3264, 0, 0.6679], ["Cl", "4i", 0.3512, 0, 0.2089]], "relaxed_in": "r²SCAN+rVV10", "starting_structure": "a calculated one from the Alexandria database"}, "ground_state": {"method": "r²SCAN+rVV10", "program": "dft", "energy_above_hull_meV_per_atom": 105, "band_gap_eV": 1.62, "magnetic_order": "none"}, "notes_on_the_results": {"notes": ["The gap with spin–orbit coupling is HSE06's, less the 0.02 eV that the coupling takes from the gap in r²SCAN on this structure."]}, "run_times": {"this_property": ["HSE06 single point with band energies (12 atoms, 30 k-points, bands at 6 k-points): 28 s on 16 vCPUs (Intel Xeon).", "r²SCAN single point, 2 runs (12 atoms): 15 s (24 k-points) and 28 s (96 k-points) on 4 vCPUs (Intel Xeon).", "r²SCAN single point with band energies (12 atoms, 24 k-points, bands at 75 k-points): 10 s on 16 vCPUs (Intel Xeon).", "r²SCAN single point with band energies (12 atoms, 24 k-points, bands at 34 k-points): 26 s on 4 vCPUs (Intel Xeon).", "r²SCAN+SOC single point with band energies (12 atoms, 24 k-points, with a search for the band edges over many further k-points): 46 s on 16 vCPUs (Intel Xeon).", "Together these used 27 vCPU-minutes.", "Of these, the runs added for a study of the band edges with spin–orbit coupling (methods run: r²SCAN, r²SCAN+SOC) used 20 vCPU-minutes.", "A calculation may also rest on runs that weren't added for it."]}}